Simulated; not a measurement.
{"series": "Core levels of H-ended Si", "what_changes": "the face", "about": "These values are gathered from the members' own records, and the series may have further members that aren't given here. A pair of members is compared in the methods that have both. The methods disagree on it if two put it in opposite orders, each by more than any stated margin, and it's otherwise too close to tell if one is within that margin. Signs are counted likewise. A percentage is null where the mean size is within the margin. Agreement between methods doesn't show that they're right.", "quantities": [{"quantity": "shift from the substrate's own line, of a top atom of the substrate's cation, metal or semiconductor, in eV", "methods_and_checks": ["Plane-wave PAW DFT in VASP 6.6.1, as the difference of total energies with and without a core hole, corrected on a surface for the hole's periodic images. Each functional takes the same structure, which r²SCAN+rVV10 in our DFT code relaxed, mostly from a learned potential's proposal. Each element's binding energies are tied to one measured line, so the functionals' agreement on their size shows little, and it's their changes between members that test them. The runs have a frozen core, and on our test molecules r²SCAN's 2p shifts of Al, Si, P and S were on average 6 to 7% larger than all-electron PySCF's, by up to 0.6 eV, and some metals' were off by as large a share or more. A small shift whose initial- and final-state parts nearly cancel can be off by a larger one. A member with unlike atoms of an element gives the sort that its note names. Unless the quantity names an element, that atom can be of another element from one member to the next, as the one that binds comes first. Outside metals each face has its own zero, its vacuum level, so a change of binding energy between faces includes that of their potentials, and spectra wouldn't show it as it stands. Members can differ in their site and coverage, and their own records have the known errors."], "members": [{"member": "Si(100)-(2×1), with one H on each dimer atom", "note": "2p3/2 of Si bonded to H and 3 Si", "r²SCAN": 0.27, "HSE06": 0.27, "PBEsol": 0.22}, {"member": "Si(110), with one H on each top Si atom", "note": "2p3/2 of Si bonded to H and 3 Si", "r²SCAN": 0.24, "HSE06": 0.22, "PBEsol": 0.2}, {"member": "Si(111), with one H on each top Si atom", "note": "2p3/2 of Si bonded to H and 3 Si", "r²SCAN": 0.19, "HSE06": 0.18, "PBEsol": 0.15}], "agreement": {"margin": 0.1, "all methods": {"on_each_member's_sign": {"agree": 3, "disagree": 0}, "on_each_pair's_order": {"agree": 0, "disagree": 0, "too_close_to_tell": 3}}, "HSE06 against r²SCAN": {"on_each_member's_sign": {"agree": 3, "disagree": 0}, "on_each_pair's_order": {"agree": 0, "disagree": 0, "too_close_to_tell": 3}, "mean_difference": -0.01, "mean_absolute_difference_as_percent_of_the_mean_size": 4.3, "mean_absolute_difference_in_changes_between_members_as_percent_of_their_mean_size": null}, "PBEsol against r²SCAN": {"on_each_member's_sign": {"agree": 3, "disagree": 0}, "on_each_pair's_order": {"agree": 0, "disagree": 0, "too_close_to_tell": 3}, "mean_difference": -0.0433, "mean_absolute_difference_as_percent_of_the_mean_size": 18.6, "mean_absolute_difference_in_changes_between_members_as_percent_of_their_mean_size": null}}}]}